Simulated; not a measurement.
{"formula": "Y2ScMg", "space_group": "P4mm", "property": "relaxed structure and formation energy", "method": {"name": "r²SCAN", "program": "dft", "known_error": "On alloys and other crystals with few anions or none in our tests, it missed measured formation enthalpies by 0.05 eV per atom and volumes by 1.5% on average. Its competing phases and elements may have used any of our builds. Put on one zero, their energies agreed within 0.13 meV per atom in nine of ten, but about one magnetic run in fifty ended in another state."}, "notes": ["A learned potential took the relaxation's first steps, and DFT finished it. No distortion of lower symmetry was looked for, except any that an order of spins or orbitals brings, so the crystal may be unstable against one.", "The hull is built from a list of measured and predicted phases of these elements, in the same method. Most of those were relaxed by a learned potential and then loosely by DFT, which in a few left the potential's cell as it was.", "In our tests the cohesive energies of 22 transition metals missed by 0.4 eV per atom on average, and a compound carries its elements' errors in proportion.", "The states at the Fermi level are averaged over about 0.1 eV.", "A label such as Y1 counts that element's sites, in the structure's order.", "The formation energy is relative to hcp Y (ferromagnetic in r²SCAN, unlike the real metal; the moments lower that metal by about 40 meV per Y atom), hcp Sc (ferromagnetic in r²SCAN, unlike the real metal; the moments lower that metal by about 40 meV per Sc atom) and hcp Mg.", "Our list of phases has no other structure of this formula, so none was compared.", "r²SCAN can give a metal moments that are too large, or that the real one lacks, and can choose the wrong order."], "values": {"formation_energy_eV_per_atom": -0.003, "energy_above_hull_meV_per_atom": 53, "cohesive_energy_eV_per_atom": 3.5, "band_gap_eV": 0.0, "states_at_fermi_level_per_eV_per_atom": 1.03, "unenhanced_sommerfeld_coefficient_mJ_per_K2_per_mol_of_atoms": 2.43, "density_g_per_cm3": 3.59, "volume_Å3_per_atom": 28.54, "magnetic_order": "ferrimagnetic", "kind_of_order_is_decided_in_this_method": true, "net_moment_μB_per_formula_unit": 0.06, "dimensions_of_bonding": 3, "is_polar": true, "nearest_neighbours_Å": {"Sc–Mg": 3.14, "Y–Mg": 3.34, "Y–Sc": 3.4}, "neighbours": {"Y1": "4 Mg at 3.34 Å and 8 Y (4 at 3.57 and 4 at 3.64 Å)", "Y2": "4 Sc at 3.40 Å and 8 Y (4 at 3.57 and 4 at 3.64 Å)", "Sc": "4 Mg at 3.14 Å, 4 Y at 3.40 Å and 4 Sc at 3.64 Å", "Mg": "4 Sc at 3.14 Å, 4 Y at 3.34 Å and 4 Mg at 3.64 Å"}, "lowest_mixture_of_other_formulas": [{"formula": "YMg", "space_group": "Pm-3m", "share_of_atoms": 0.5, "formation_energy_eV_per_atom": -0.112, "structure_is_from": "the Materials Project"}, {"formula": "Sc", "share_of_atoms": 0.25}, {"formula": "Y", "share_of_atoms": 0.25}], "energy_above_that_mixture_meV_per_atom": 53}, "structure": {"cell": {"a": 3.638, "c": 8.628}, "sites": [["Y", "1a", 0, 0, 0], ["Y", "1b", 0.5, 0.5, 0.2865], ["Sc", "1a", 0, 0, 0.5449], ["Mg", "1b", 0.5, 0.5, 0.7527]], "relaxed_in": "r²SCAN", "before_relaxation": {"source": "a calculated one from the Alexandria database", "space_group": "P4mm", "cell": {"a": 3.572, "c": 8.783}, "sites": [["Y", "1a", 0, 0, 0], ["Y", "1b", 0.5, 0.5, 0.2891], ["Sc", "1a", 0, 0, 0.547], ["Mg", "1b", 0.5, 0.5, 0.7551]]}}, "run_times": {"relaxation_and_ground_state": ["The learned potential PET-MAD, first guess at the structure, which DFT may not use (4 atoms): 8 s on 4 vCPUs (AMD EPYC).", "r²SCAN single point, 11 runs: from 9 s (4 atoms, 384 k-points, light settings) to 82 s (8 atoms, 192 k-points, spin-polarised, light settings) on 4 vCPUs (Intel Xeon), summing to 7.4 min.", "r²SCAN single point (8 atoms, 972 k-points, spin-polarised): 27 s on 16 vCPUs (Intel Xeon).", "r²SCAN relaxation (4 atoms, 384 k-points, spin-polarised, 7 steps): 1.7 min on 4 vCPUs (Intel Xeon).", "r²SCAN relaxation, 3 runs (spin-polarised): from 30 s (8 atoms, 972 k-points, 5 steps) to 51 s (4 atoms, 1,960 k-points, 4 steps) on 16 vCPUs, summing to 2.1 min.", "r²SCAN single point, 4 runs (8 atoms, spin-polarised, light settings): from 64 s (192 k-points) to 3.2 min (256 k-points) on 4 vCPUs (Intel Xeon), summing to 6.8 min.", "r²SCAN single point with band energies (4 atoms, 1,944 k-points, bands at 186 k-points, spin-polarised): 35 s on 16 vCPUs (Intel Xeon).", "Together these used 1.9 vCPU-hours."]}}